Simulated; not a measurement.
{"series": "Ions by the loss of AsH3 from MH2(AsH3), in the gas", "what_changes": "the central atom, M", "about": "These values are gathered from the members' own records, and the series may have further members that aren't given here. A pair of members is compared in the methods that have both. The methods disagree on it if two put it in opposite orders, each by more than any stated margin, and it's otherwise too close to tell if one is within that margin. Signs are counted likewise. A percentage is null where the mean size is within the margin. Agreement between methods doesn't show that they're right.", "quantities": [{"quantity": "the threshold at 0 K of dissociative ionisation, in eV", "methods_and_checks": ["A threshold is the least energy that an electron has to bring for the parts at rest, with no barrier or resonance calculated, and a negative one means that the step gives out energy. Single points in PySCF, in a triple-zeta basis with diffuse functions (quadruple zeta for CCSD(T)), on ωB97X-D3(BJ) structures, with a shared spin–orbit shift and, unless the value is vertical, zero-point energy. A member may never have been made. Each ion has the lowest form that any start reached. Other isomers weren't searched for, and may lie lower. The check that follows covers only the members that are marked as within it. On 16 measured thresholds of dissociative ionisation (of halomethanes, three hydrides and three carbonyls), ωB97M-V is off by a mean of 0.25 eV (2.1%), which passes the limit of 3% that was set beforehand, as do its trends."], "members": [{"member": "e⁻ + BH2(AsH3) → BH2⁺ + AsH3 + 2 e⁻", "ωB97M-V": 9.19, "PBE0-D3(BJ)": 9.67, "r²SCAN-D4": 9.76, "B2GP-PLYP-D3(BJ)": 9.23, "CCSD(T)": 9.25}, {"member": "e⁻ + AlH2(AsH3) → AlH2⁺ + AsH3 + 2 e⁻", "ωB97M-V": 7.34, "PBE0-D3(BJ)": 7.75, "r²SCAN-D4": 7.81, "B2GP-PLYP-D3(BJ)": 7.5, "CCSD(T)": 7.52}, {"member": "e⁻ + GaH2(AsH3) → GaH2⁺ + AsH3 + 2 e⁻", "ωB97M-V": 7.24, "PBE0-D3(BJ)": 7.46, "r²SCAN-D4": 7.6, "B2GP-PLYP-D3(BJ)": 7.35, "CCSD(T)": 7.34}, {"member": "e⁻ + InH2(AsH3) → InH2⁺ + AsH3 + 2 e⁻", "ωB97M-V": 6.88, "PBE0-D3(BJ)": 7.01, "r²SCAN-D4": 7.09, "B2GP-PLYP-D3(BJ)": 6.97, "CCSD(T)": 6.92}, {"member": "e⁻ + SiH2(AsH3) → SiH2⁺ + AsH3 + 2 e⁻", "ωB97M-V": 9.76, "PBE0-D3(BJ)": 9.91, "r²SCAN-D4": 9.84, "B2GP-PLYP-D3(BJ)": 9.72, "CCSD(T)": 9.83}, {"member": "e⁻ + GeH2(AsH3) → GeH2⁺ (as loosely held pieces) + AsH3 + 2 e⁻", "note": "GeH2⁺ has 2 stretched or broken Ge–H bonds (2.19 Å) and 1 new H–H contact at a bonding distance (0.77 Å). Without the long bonds, its pieces are Ge (Hirshfeld charge +0.82) and H2 (Hirshfeld charge +0.18). So this value isn't comparable with an intact ion's.", "ωB97M-V": 9.34, "PBE0-D3(BJ)": 9.6, "r²SCAN-D4": 9.72, "B2GP-PLYP-D3(BJ)": 9.48, "CCSD(T)": 9.52}, {"member": "e⁻ + SnH2(AsH3) → SnH2⁺ (as loosely held pieces) + AsH3 + 2 e⁻", "note": "SnH2⁺ has 2 stretched or broken Sn–H bonds (2.47 Å) and 1 new H–H contact at a bonding distance (0.76 Å). Without the long bonds, its pieces are Sn (Hirshfeld charge +0.86) and H2 (Hirshfeld charge +0.14). So this value isn't comparable with an intact ion's.", "ωB97M-V": 8.17, "PBE0-D3(BJ)": 8.34, "r²SCAN-D4": 8.4, "B2GP-PLYP-D3(BJ)": 8.2, "CCSD(T)": 8.21}], "agreement": {"margin": 0.05, "all methods": {"on_each_member's_sign": {"agree": 7, "disagree": 0}, "on_each_pair's_order": {"agree": 20, "disagree": 1}}, "PBE0-D3(BJ) against ωB97M-V": {"on_each_member's_sign": {"agree": 7, "disagree": 0}, "on_each_pair's_order": {"agree": 20, "disagree": 1}, "mean_difference": 0.26, "mean_absolute_difference_as_percent_of_the_mean_size": 3.1, "mean_absolute_difference_in_changes_between_members_as_percent_of_their_mean_size": 11.3}, "r²SCAN-D4 against ωB97M-V": {"on_each_member's_sign": {"agree": 7, "disagree": 0}, "on_each_pair's_order": {"agree": 20, "disagree": 0, "too_close_to_tell": 1}, "mean_difference": 0.329, "mean_absolute_difference_as_percent_of_the_mean_size": 4.0, "mean_absolute_difference_in_changes_between_members_as_percent_of_their_mean_size": 14.6}, "B2GP-PLYP-D3(BJ) against ωB97M-V": {"on_each_member's_sign": {"agree": 7, "disagree": 0}, "on_each_pair's_order": {"agree": 21, "disagree": 0}, "mean_difference": 0.0757, "mean_absolute_difference_as_percent_of_the_mean_size": 1.1, "mean_absolute_difference_in_changes_between_members_as_percent_of_their_mean_size": 6.1}, "CCSD(T) against ωB97M-V": {"on_each_member's_sign": {"agree": 7, "disagree": 0}, "on_each_pair's_order": {"agree": 21, "disagree": 0}, "mean_difference": 0.0957, "mean_absolute_difference_as_percent_of_the_mean_size": 1.2, "mean_absolute_difference_in_changes_between_members_as_percent_of_their_mean_size": 5.0}}}, {"quantity": "the threshold at 0 K of dissociative attachment, with the electron on what remains, in eV", "methods_and_checks": ["A threshold is the least energy that an electron has to bring for the parts at rest, with no barrier or resonance calculated, and a negative one means that the step gives out energy. Single points in PySCF, in a triple-zeta basis with diffuse functions (quadruple zeta for CCSD(T)), on ωB97X-D3(BJ) structures, with a shared spin–orbit shift and, unless the value is vertical, zero-point energy. A member may never have been made. Each ion has the lowest form that any start reached. Other isomers weren't searched for, and may lie lower. Thresholds of attachment aren't checked against measurements."], "members": [{"member": "e⁻ + BH2(AsH3) → BH2⁻ + AsH3", "note": "The singlet of BH2⁻ lies too close to its triplet to be sure of its spin.", "ωB97M-V": 0.76, "PBE0-D3(BJ)": 0.84, "r²SCAN-D4": 0.73, "B2GP-PLYP-D3(BJ)": 0.87, "CCSD(T)": 0.78}, {"member": "e⁻ + AlH2(AsH3) → AlH2⁻ + AsH3", "ωB97M-V": -0.74, "PBE0-D3(BJ)": -0.47, "r²SCAN-D4": -0.41, "B2GP-PLYP-D3(BJ)": -0.48, "CCSD(T)": -0.69}, {"member": "e⁻ + GaH2(AsH3) → GaH2⁻ + AsH3", "ωB97M-V": -0.9, "PBE0-D3(BJ)": -0.7, "r²SCAN-D4": -0.66, "B2GP-PLYP-D3(BJ)": -0.68, "CCSD(T)": -0.85}, {"member": "e⁻ + InH2(AsH3) → InH2⁻ + AsH3", "ωB97M-V": -1.13, "PBE0-D3(BJ)": -1.02, "r²SCAN-D4": -1.01, "B2GP-PLYP-D3(BJ)": -1.0, "CCSD(T)": -1.17}, {"member": "e⁻ + SiH2(AsH3) → SiH2⁻ + AsH3", "ωB97M-V": -0.26, "PBE0-D3(BJ)": -0.26, "r²SCAN-D4": -0.41, "B2GP-PLYP-D3(BJ)": -0.2, "CCSD(T)": -0.34}, {"member": "e⁻ + GeH2(AsH3) → GeH2⁻ + AsH3", "ωB97M-V": -0.41, "PBE0-D3(BJ)": -0.36, "r²SCAN-D4": -0.48, "B2GP-PLYP-D3(BJ)": -0.29, "CCSD(T)": -0.43}, {"member": "e⁻ + SnH2(AsH3) → SnH2⁻ + AsH3", "ωB97M-V": -0.68, "PBE0-D3(BJ)": -0.64, "r²SCAN-D4": -0.76, "B2GP-PLYP-D3(BJ)": -0.53, "CCSD(T)": -0.7}], "agreement": {"margin": 0.05, "all methods": {"on_each_member's_sign": {"agree": 7, "disagree": 0}, "on_each_pair's_order": {"agree": 17, "disagree": 3, "too_close_to_tell": 1}}, "PBE0-D3(BJ) against ωB97M-V": {"on_each_member's_sign": {"agree": 7, "disagree": 0}, "on_each_pair's_order": {"agree": 20, "disagree": 1}, "mean_difference": 0.107, "mean_absolute_difference_as_percent_of_the_mean_size": 15.4, "mean_absolute_difference_in_changes_between_members_as_percent_of_their_mean_size": 16.3}, "r²SCAN-D4 against ωB97M-V": {"on_each_member's_sign": {"agree": 7, "disagree": 0}, "on_each_pair's_order": {"agree": 17, "disagree": 3, "too_close_to_tell": 1}, "mean_difference": 0.0514, "mean_absolute_difference_as_percent_of_the_mean_size": 20.9, "mean_absolute_difference_in_changes_between_members_as_percent_of_their_mean_size": 31.2}, "B2GP-PLYP-D3(BJ) against ωB97M-V": {"on_each_member's_sign": {"agree": 7, "disagree": 0}, "on_each_pair's_order": {"agree": 20, "disagree": 0, "too_close_to_tell": 1}, "mean_difference": 0.15, "mean_absolute_difference_as_percent_of_the_mean_size": 21.5, "mean_absolute_difference_in_changes_between_members_as_percent_of_their_mean_size": 11.7}, "CCSD(T) against ωB97M-V": {"on_each_member's_sign": {"agree": 7, "disagree": 0}, "on_each_pair's_order": {"agree": 20, "disagree": 0, "too_close_to_tell": 1}, "mean_difference": -0.00571, "mean_absolute_difference_as_percent_of_the_mean_size": 5.7, "mean_absolute_difference_in_changes_between_members_as_percent_of_their_mean_size": 8.4}}}]}